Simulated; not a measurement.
{"formula": "PaHSeBr", "space_group": "R3m", "property": "magnetic ground state among collinear orders", "method": {"name": "r²SCAN+rVV10", "program": "dft", "known_error": "On compounds of Ce, Yb and the actinides in our tests, it told rightly whether a magnet has a net moment or is an antiferromagnet in 29 of 41, and gave moments to 30 of 43 that have no magnetic order. Its competing phases and elements may have used any of our builds. Put on one zero, their energies agreed within 0.13 meV per atom in nine of ten, but about one magnetic run in fifty ended in another state."}, "notes": ["The moments are spins alone, and a site's is that within a sphere whose radius is about 0.4 of its atom's shortest bond.", "The values with spin–orbit coupling rest on a further run, with no atom moved and the spins started along c. All the others leave it out.", "The polarisation is averaged over about 0.1 eV.", "Few compounds of Pa have been made, so a missing competing phase is likelier than usual.", "A partly filled 5f shell has several states in r²SCAN, and a calculation can end in one that is up to 0.1 eV per atom above the lowest, with another gap and another ranking of the magnetic orders.", "The moments on protactinium are the spins alone, without the orbital moment, which opposes the spin and is usually as large or larger. The real moments on protactinium, and their order, may be quite different, or they may vanish.", "r²SCAN+rVV10 can give a metal moments that are too large, or that the real one lacks, and can choose the wrong order."], "caution": "Some of these results are doubtful; see the notes after them.", "structure": {"cell": {"a": 3.921, "c": 20.468}, "sites": [["Pa", "3a", 0, 0, 0], ["H", "3a", 0, 0, 0.3271], ["Se", "3a", 0, 0, 0.7512], ["Br", "3a", 0, 0, 0.5689]], "relaxed_in": "r²SCAN+rVV10", "starting_structure": "a calculated one from the Alexandria database"}, "values": {"magnetic_order": "ferromagnetic", "kind_of_order_is_decided_in_this_method": false, "net_moment_μB_per_formula_unit": 1.0, "magnetisation_T": 0.13, "site_moments_μB": {"Pa": 0.74, "Se": -0.03}, "spin_polarisation_at_fermi_level_percent": 100, "whole_band_gap_of_the_insulating_spin_eV": 2.64, "with_spin_orbit": {"sizes_of_spin_moments_μB": {"Pa": 0.68}, "net_spin_moment_μB_per_formula_unit": 0.94}, "without_it_on_the_same_k_points": {"sizes_of_spin_moments_μB": {"Pa": 0.74}, "net_spin_moment_μB_per_formula_unit": 1.0}, "list_of_orders": [{"order": "parallel spins", "energy_meV_per_magnetic_atom": 0}, {"order": "spins opposed in none of the Pa–Pa pairs at 3.92 Å, none at 6.79 Å and all at 7.19 Å", "energy_meV_per_magnetic_atom": 1.0}, {"order": "spins opposed in 1/3 of the Pa–Pa pairs at 3.92 Å, 2/3 at 6.79 Å and 1/6 at 7.19 Å", "energy_meV_per_magnetic_atom": 12.3}, {"order": "spins opposed in 2/3 of the Pa–Pa pairs at 3.92 Å, 1/3 at 6.79 Å and 1/3 at 7.19 Å", "energy_meV_per_magnetic_atom": 17.4}]}, "ground_state": {"method": "r²SCAN+rVV10", "program": "dft", "energy_above_hull_meV_per_atom": 4}, "notes_on_the_results": {"notes": ["By their coarse meshes of k-points, the list's energies can be several meV off.", "The magnetic order is undecided, since the lowest states are too close to rank with confidence. One of them has opposed spins and no net moment, and the values are for another.", "This is the lowest state found from 11 collinear starts. The list's distances and energies, per Pa, are from rougher runs with fewer k-points, on the structure relaxed from parallel spins. With the two compared states relaxed and with the full k-points, the best other state lies 1.0 meV per Pa higher. The list leaves out further states, from +18.5 up.", "It is a half-metal, with its gap in the minority spin. r²SCAN puts the filled 5f levels of protactinium too high and the empty ones too low, which can close a gap, and then makes its magnetic order and spin polarisation unreliable."]}}